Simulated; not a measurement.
{"material": "amorphous Sn₆₉Zn₁₂Ga₁₀Al₉ oxide", "family": "amorphous oxide semiconductors", "design": {"base": "Sn", "second": "Zn", "second_percent": 12, "third": "Ga", "third_percent": 10, "fourth": "Al", "fourth_percent": 9}, "nominal_atomic_percent": {"Al": 3.23, "Ga": 3.59, "O": 64.09, "Sn": 24.78, "Zn": 4.31}, "method": "One cell of this glass, which learned potentials quenched from the melt and DFT then relaxed. One cell's values scatter about the glass's. Springs kept the hot anions from pairing. So fast a quench leaves more disorder than a real glass has, and the composition may really crystallise or unmix. VASP then calculated the cells in r²SCAN+rVV10 at one k-point, without spin. A cell counts as relaxed if no force is over 0.15 eV/Å. A learned potential proposes how the ions follow a strain or a field, and directions in which it slides are pinned. That can leave one cell's modulus a fifth too high. The moduli are Voigt's averages, an upper bound. Neighbours are counted within 1.32 times the cation's usual distance to its three nearest anions, and their means are over the cations. The mean bond length averages each kind of bond's median. The formation energy is from the elements' crystals and molecules, whose runs had their own cutoff and k-meshes, with no correction. The electrons' responses are plain r²SCAN's. The spectrum is of independent electrons on a finer mesh, with the empty bands raised by HSE06's shift. Tauc's line is fitted where α is 30,000 to 200,000 per cm, and no gap is given where it ends well below the cells' lowest transitions. The index is at 633 nm, from ε∞ in a finite field, with that spectrum's dispersion.", "check_against_measurements": {"summary": "Against measurements on dense films and bulk glasses of oxides and oxynitrides, this method's mean error, and its root-mean-square error in a change, were: density 1% low and 5% (45 cases); Young's modulus 18% low and 21% (29 cases); index 1% high and 3% (34 cases); dielectric constant κ 3% low and 37% (76 cases); Tauc gap 13% low and 23% (31 cases, and 1 with no value). Over amorphous materials of all sorts, they were 1% high and 2% for 50 bond lengths, and 1% high and 13% for 53 coordination numbers. No formation energy or thermal conductivity was compared.", "properties": {"density": {"bar": "met", "least_change_taken_as_resolved": "12%"}, "Young's modulus": {"bar": "missed, with an error in a change of 21% (23% among films), against a bar of 11% and 64% for predicting no change", "least_change_taken_as_resolved": "26%"}, "refractive index": {"bar": "missed, with an error in a change of 4.1% among films, against a bar of 3.5% and 19% for predicting no change", "least_change_taken_as_resolved": "7%"}, "dielectric constant κ": {"bar": "missed, with an error in a change of 37% (45% among films), against a bar of 15% and 90% for predicting no change", "least_change_taken_as_resolved": "57%"}, "mean bond length": {"bar": "missed, with an error in a change of 2.7% among films, against a bar of 2% and 22% for predicting no change", "least_change_taken_as_resolved": "4%"}, "mean coordination number": {"bar": "missed, with an error in a change of 13% (15% among films), against a bar of 10% and 69% for predicting no change", "least_change_taken_as_resolved": "17%"}}}, "atoms_in_the_cell": {"Al": 3, "Ga": 3, "O": 63, "Sn": 25, "Zn": 4}, "density_g_per_cm3": 6.113, "youngs_modulus_gpa": 128.405, "mean_coordination": 5.429, "mean_bond_length_angstrom": 2.025, "formation_energy_ev_per_atom": -1.86, "bulk_modulus_gpa": 118.805, "shear_modulus_gpa": 48.643, "failures": [], "structure_from_the_learned_potential": {"cubic_cell_side_angstrom": 10.713, "positions_angstrom": {"Al": [[0.661, 5.464, 1.968], [8.856, 2.597, 3.984], [9.695, 0.979, 0.141]], "Ga": [[10.103, 8.815, 5.208], [4.834, 0.21, 7.654], [8.314, 7.171, 10.589]], "O": [[0.828, 0.531, 8.433], [2.215, 6.681, 10.14], [3.123, 0.1, 4.944], [5.015, 4.861, 10.304], [6.478, 10.534, 1.534], [4.211, 9.339, 7.023], [1.243, 10.171, 2.687], [3.608, 0.329, 0.942], [7.703, 5.407, 0.244], [4.144, 4.309, 7.698], [7.603, 1.396, 3.427], [6.881, 8.65, 3.664], [3.853, 1.742, 7.194], [3.749, 5.489, 3.777], [3.989, 6.935, 8.244], [4.878, 1.073, 3.408], [1.092, 8.052, 5.013], [9.516, 0.2, 1.77], [6.518, 2.921, 8.208], [0.63, 1.561, 0.516], [6.641, 5.893, 3.183], [2.223, 4.611, 1.403], [8.794, 2.422, 10.451], [10.697, 4.831, 0.347], [8.729, 1.207, 7.215], [5.73, 1.888, 10.664], [6.187, 5.868, 6.2], [1.438, 4.562, 8.533], [7.573, 7.443, 8.994], [8.456, 3.707, 5.204], [9.059, 7.165, 5.277], [9.637, 8.641, 3.09], [7.594, 7.838, 1.444], [8.427, 4.98, 7.616], [0.56, 3.038, 6.749], [5.759, 3.317, 5.172], [3.967, 8.854, 2.816], [1.211, 9.653, 10.589], [4.781, 6.563, 1.433], [2.268, 1.883, 2.79], [1.997, 5.664, 6.312], [6.887, 8.373, 6.651], [2.918, 2.597, 9.829], [9.532, 5.704, 2.38], [1.554, 8.578, 7.872], [6.453, 0.002, 8.704], [1.152, 4.87, 3.667], [7.298, 3.484, 1.902], [10.425, 6.551, 7.948], [3.802, 10.696, 9.197], [10.25, 1.574, 4.516], [10.017, 7.988, 10.625], [6.017, 0.52, 6.15], [5.178, 8.567, 0.001], [9.165, 10.545, 9.697], [0.6, 10.227, 5.86], [1.296, 7.123, 2.303], [9.363, 9.012, 7.339], [8.702, 10.088, 5.038], [3.026, 3.066, 5.018], [9.834, 2.948, 2.493], [4.803, 3.513, 2.247], [3.578, 7.653, 5.368]], "Sn": [[7.058, 3.969, 6.568], [8.507, 7.026, 7.307], [5.088, 7.517, 6.699], [5.665, 8.295, 2.049], [8.333, 6.975, 3.334], [5.314, 10.556, 10.497], [6.015, 4.986, 1.412], [3.234, 10.668, 2.893], [2.139, 6.487, 4.406], [2.175, 0.731, 10.131], [4.55, 1.709, 5.289], [8.098, 10.171, 3.077], [0.376, 1.342, 2.645], [9.019, 4.051, 0.96], [2.897, 3.795, 3.061], [2.472, 3.732, 6.864], [10.634, 1.201, 6.572], [2.413, 9.277, 6.075], [7.66, 10.228, 6.789], [1.747, 6.582, 8.174], [6.09, 1.888, 2.055], [10.631, 9.367, 8.971], [0.385, 8.698, 1.531], [4.168, 6.797, 10.229], [4.756, 3.179, 9.195]], "Zn": [[1.689, 4.069, 10.383], [10.298, 4.552, 7.674], [5.434, 5.153, 4.523], [7.763, 1.615, 8.994]]}}, "structure_relaxed_by_dft": {"cubic_cell_side_angstrom": 10.714, "positions_angstrom": {"Al": [[0.668, 5.471, 1.958], [8.855, 2.604, 3.985], [9.697, 0.98, 0.145]], "Ga": [[10.104, 8.822, 5.211], [4.832, 0.209, 7.657], [8.311, 7.175, 10.582]], "O": [[0.838, 0.528, 8.427], [2.189, 6.726, 10.16], [3.128, 0.095, 4.948], [5.01, 4.867, 10.312], [6.484, 10.535, 1.532], [4.207, 9.332, 7.034], [1.239, 10.175, 2.688], [3.608, 0.33, 0.946], [7.697, 5.41, 0.24], [4.166, 4.312, 7.694], [7.603, 1.402, 3.429], [6.878, 8.657, 3.663], [3.831, 1.742, 7.196], [3.751, 5.493, 3.779], [3.994, 6.925, 8.267], [4.878, 1.076, 3.405], [1.093, 8.055, 5.006], [9.513, 0.204, 1.769], [6.518, 2.904, 8.21], [0.636, 1.556, 0.518], [6.655, 5.882, 3.186], [2.233, 4.612, 1.398], [8.803, 2.425, 10.45], [10.704, 4.824, 0.343], [8.727, 1.212, 7.213], [5.731, 1.884, 10.667], [6.191, 5.866, 6.209], [1.455, 4.558, 8.541], [7.562, 7.444, 8.981], [8.455, 3.717, 5.206], [9.056, 7.166, 5.272], [9.637, 8.646, 3.082], [7.588, 7.841, 1.442], [8.433, 4.98, 7.619], [0.569, 3.037, 6.745], [5.761, 3.317, 5.183], [3.96, 8.859, 2.807], [1.217, 9.653, 10.592], [4.783, 6.57, 1.451], [2.264, 1.887, 2.793], [2.002, 5.662, 6.313], [6.884, 8.371, 6.645], [2.929, 2.584, 9.825], [9.539, 5.716, 2.369], [1.55, 8.575, 7.864], [6.461, 10.705, 8.707], [1.15, 4.877, 3.662], [7.301, 3.48, 1.892], [10.422, 6.558, 7.955], [3.799, 10.679, 9.202], [10.242, 1.572, 4.518], [10.017, 7.993, 10.625], [6.014, 0.52, 6.146], [5.173, 8.566, 0.002], [9.175, 10.553, 9.691], [0.607, 10.236, 5.856], [1.304, 7.131, 2.302], [9.366, 9.016, 7.333], [8.691, 10.096, 5.039], [3.035, 3.071, 5.016], [9.834, 2.954, 2.493], [4.806, 3.514, 2.248], [3.586, 7.653, 5.365]], "Sn": [[7.059, 3.969, 6.579], [8.506, 7.025, 7.297], [5.085, 7.512, 6.713], [5.666, 8.308, 2.048], [8.338, 6.976, 3.332], [5.313, 10.554, 10.5], [6.014, 4.987, 1.418], [3.229, 10.675, 2.897], [2.141, 6.487, 4.408], [2.178, 0.726, 10.13], [4.553, 1.708, 5.292], [8.1, 10.178, 3.08], [0.372, 1.346, 2.651], [9.019, 4.057, 0.953], [2.897, 3.798, 3.06], [2.486, 3.73, 6.869], [10.633, 1.203, 6.573], [2.413, 9.275, 6.074], [7.653, 10.228, 6.796], [1.741, 6.578, 8.186], [6.09, 1.89, 2.056], [10.636, 9.363, 8.968], [0.393, 8.698, 1.527], [4.14, 6.797, 10.257], [4.763, 3.186, 9.203]], "Zn": [[1.683, 4.032, 10.392], [10.31, 4.552, 7.656], [5.435, 5.155, 4.525], [7.772, 1.607, 9.003]]}}, "run_times": ["melt and quench on the learned potential PET-MAD-S 1.6 (with VASP's single points, to correct its pressure), 6 runs (98 to 103 atoms): 1,542 to 6,762 s each on 16 vCPUs (AMD EPYC, Intel Xeon).", "r²SCAN+rVV10 relaxation in VASP, 6 runs (98 to 103 atoms): 493 to 1,695 s each on 16 vCPUs (AMD EPYC, Intel Xeon).", "r²SCAN response to a field in VASP, 4 runs (98 to 103 atoms): 1,292 to 3,215 s each on 16 vCPUs (AMD EPYC, Intel Xeon).", "r²SCAN+rVV10 force constants in VASP, 4 runs (98 to 103 atoms): 1,323 to 1,839 s each on 16 vCPUs (AMD EPYC, Intel Xeon).", "r²SCAN+rVV10 elastic constants in VASP, 6 runs (98 to 103 atoms): 2,128 to 3,401 s each on 16 vCPUs (AMD EPYC, Intel Xeon).", "HSE06 levels in VASP, 4 runs (98 to 103 atoms): 204 to 543 s each on 16 vCPUs (AMD EPYC, Intel Xeon).", "r²SCAN optical spectrum in VASP, 4 runs (98 to 103 atoms): 1,985 to 2,580 s each on 16 vCPUs (AMD EPYC, Intel Xeon)."]}